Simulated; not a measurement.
{"material": "amorphous Si₈₉Ca₁₁ oxynitride with 27% N", "nominal_atomic_percent": {"Ca": 4.13, "N": 16.87, "O": 45.61, "Si": 33.39}, "how_its_cells_were_made": "The learned potential PET-MAD-S 1.6 cooled 6 melts of about 99 atoms (starting temperature 3900 to 4400 K) at 86 to 97 K/ps, with its pressure corrected to DFT's, to 45% of their starting temperature, and then to 300 K in a few ps. VASP, in r²SCAN+rVV10 without spin, then relaxed each glass's atoms and volume at 0 K. Springs kept the hot anions from pairing. So fast a quench leaves more disorder than a real glass has, and the composition may really crystallise or unmix.", "cell": "Number 3 of 6. One cell's values scatter about the glass's.", "atoms_in_the_cell": {"Ca": 4, "N": 18, "O": 47, "Si": 35}, "structure": {"method": "A learned potential's quench, last relaxed in r²SCAN+rVV10 by our DFT code.", "cubic_cell_side_angstrom": 11.286, "positions_angstrom": {"Ca": [[10.92, 10.58, 1.21], [1.6, 2.06, 9.53], [4.03, 11.05, 7.87], [2.82, 11.11, 2.9]], "N": [[3.68, 4.45, 2.2], [8.19, 2.87, 2.88], [2.46, 6.96, 2.57], [4.01, 9.23, 3.63], [0.61, 10.12, 3.41], [7.31, 7.78, 8.31], [10.49, 3.29, 3.71], [10.39, 2.92, 10.05], [6.03, 3.1, 6.7], [5.85, 3.73, 1.47], [6.29, 9.51, 1.99], [7.26, 7.69, 11.22], [6.54, 10.39, 7.12], [8.49, 3.93, 5.61], [10.37, 4.47, 7.7], [8.19, 9.78, 9.37], [5.65, 5.95, 6.6], [11.04, 7.45, 2.95]], "O": [[9.18, 9.04, 7.13], [5.93, 5.97, 9.46], [6.61, 11.1, 11.02], [3.9, 6.66, 4.72], [11.17, 5.72, 10.04], [9.33, 0.52, 10.68], [11.22, 7.03, 7.68], [3.85, 3.63, 5.88], [11.14, 1.8, 7.9], [1.04, 5.33, 1.52], [3.34, 9.05, 8.21], [3.21, 0.53, 9.94], [5.82, 5.13, 3.97], [6.41, 1.08, 1.9], [1.16, 1.53, 3.65], [3.5, 4.36, 10.72], [0.22, 0.33, 5.76], [10.26, 1.82, 1.29], [1.64, 4.8, 8.62], [9.95, 0.62, 3.5], [0.95, 2.88, 5.83], [8.96, 5.57, 3.46], [9.23, 6.51, 6.17], [5.08, 2.61, 3.9], [4.93, 8.32, 10.24], [8.58, 2.44, 7.82], [7.82, 5.16, 7.93], [7.96, 2.55, 0.22], [10.7, 8.51, 5.38], [2.96, 6.78, 9.65], [8.67, 9.79, 0.72], [0.47, 7.71, 0.4], [1.79, 8.14, 4.79], [2.26, 1.17, 7.42], [1.72, 4.33, 3.87], [9.65, 7.71, 10.04], [7.51, 1.26, 5.62], [6.4, 10.47, 4.37], [5.05, 6.17, 0.57], [6.23, 7.78, 4.37], [8.37, 7.89, 2.5], [4.24, 11.04, 1.0], [4.9, 0.82, 5.77], [9.72, 6.21, 0.99], [4.12, 4.55, 8.3], [1.7, 0.02, 0.82], [2.69, 9.3, 10.79]], "Si": [[0.95, 6.98, 1.8], [7.59, 8.66, 1.32], [10.11, 7.79, 6.67], [7.08, 2.56, 1.59], [0.38, 8.59, 4.13], [8.15, 10.72, 10.69], [9.49, 2.11, 11.13], [0.79, 3.08, 4.25], [5.48, 6.45, 4.93], [2.95, 10.86, 11.19], [3.12, 7.85, 3.91], [5.11, 4.0, 3.03], [6.44, 0.01, 5.75], [8.12, 8.14, 9.79], [9.53, 6.76, 2.53], [7.7, 9.41, 7.76], [5.69, 9.2, 3.63], [10.54, 6.81, 11.01], [0.13, 0.24, 4.15], [0.15, 5.57, 8.45], [4.9, 4.4, 6.91], [10.04, 2.91, 8.43], [7.67, 2.65, 6.47], [3.42, 8.38, 9.62], [6.64, 6.29, 8.0], [9.01, 5.05, 6.82], [5.87, 11.0, 1.19], [5.77, 7.03, 10.7], [8.94, 4.04, 3.97], [2.27, 5.22, 2.62], [9.72, 2.08, 2.8], [3.07, 5.21, 9.34], [4.94, 2.44, 5.52], [4.53, 4.64, 0.72], [0.9, 1.5, 6.69]]}}, "density": {"method": "The volume that VASP's r²SCAN+rVV10 gave after the learned potential's quench.", "known_error": "It was 4% from the measured density (root mean square) in 45 oxide glasses and dense films.", "g_per_cm3": 2.48}, "thermal_conductivity": {"method": "Calculated by the harmonic theory of Allen and Feldman, in r²SCAN+rVV10 without spin, by our plane-wave PAW DFT code. That relaxed the cell's atoms again at its volume, to 0.003 eV/Å, and found its force constants by perturbation theory, at 500 eV and Γ. They were interpolated to 4×4×4 wavevectors, with the long-ranged forces of the Born charges. A mode's diffusivity sums its couplings to the others by the heat flux, and we gave that sum's delta function a Gaussian's standard deviation of 1.5 meV, which is four spacings of the lower half of the modes. The modes have Bose–Einstein statistics, and the structure is frozen at every temperature. Anharmonicity, the long free paths of sound waves, any electrons' heat and a film's interfaces are left out.", "known_error": "It usually reads low, and it failed its check on films. For about 55 bulk oxide glasses at room temperature, it gave a median 0.8 of the measured value, and 0.65 to 1.1 for eight in ten. About a quarter of those were measured as diffusivities, which we multiplied by our own heat capacities. For 19 oxide and nitride films the median was 0.8 too, but that range was 0.5 to 1.6, and it predicted the changes between one laboratory's films no better than assuming none. In–Zn and In–Ga–Zn oxides read 0.45 to 0.75, and no oxide of Hf or Zr could be checked. Other temperatures are nearly unchecked, and the cold values can be much lower still, as Si₃N₄'s was at 100 K.", "at_300_k_w_per_m_k": 0.92, "along_x_y_and_z_at_300_k_w_per_m_k": [0.823, 0.927, 1.01], "by_temperature_w_per_m_k": {"100 K": 0.416, "150 K": 0.605, "200 K": 0.742, "250 K": 0.843, "300 K": 0.92, "400 K": 1.03, "500 K": 1.09, "600 K": 1.13}}, "dielectric_response": {"method": "Perturbation theory in r²SCAN+rVV10 by our DFT code, on a shifted 2×2×2 mesh, with the ions' part from the harmonic modes at Γ. One soft mode can dominate that part in a cell.", "known_error": "These weren't themselves checked against measurements. In 356 oxide cells both constants were a median 2% above those of a method in VASP, whose static constant erred by about 25% against measured oxides. That one was 1.6 to 1.8 times too high for five of nine films with much La or Zr, and only 0.4 to 0.6 of the four highest measured constants, those of Nb₂O₅, SrTa₂O₆, LaLuO₃ and a bismuth borate.", "electronic_dielectric_constant": 2.61, "static_dielectric_constant": 5.54, "mean_born_charges_e": {"Ca": 2.33, "N": -2.06, "O": -1.74, "Si": 3.13}}, "run_times": ["r²SCAN+rVV10 relaxation, perturbation theory with a field and Allen–Feldman sums in our DFT code (104 atoms): 458 s on 16 vCPUs (AMD EPYC)."]}